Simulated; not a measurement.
{"material": "amorphous SiO₂/largely crystalline HfO₂ with an oxide layer of 75% Sr and 25% Ta", "family": "dipole layers between amorphous silica and largely crystalline hafnia", "design": {"dopant": "Sr", "codopant": "Ta", "share": 25}, "added_cations_1e14_per_cm2": {"Sr": 5.44, "Ta": 1.81}, "method": "Learned potentials made this structure. NEP89 quenched the two films, and PET-MAD relaxed them, and then, with every mass set to 25 u, melted the middle of the stack at 5000 K, held it at 3200 K for 4.5 ps, cooled it to 1400 K in 9 ps and then to 100 K, and relaxed it. r²SCAN at 500 eV (PAW, Γ point, dipole correction) then relaxed it for up to 12 steps, towards 0.12 eV/Å. Atoms tagged 0 stayed where the potentials put them, and those tagged 2 moved as one body. The undoped stacks' and crystalline oxides' values were calculated beforehand in the DFT code, with the same PAW files. A threshold shift is the vacuum step of a blank, which is the same stack with a layer of HfO₂, less this stack's.", "check_against_measurements": "This method missed its check: for six elements, differences between mean shifts were 0.32 V off, where 0.25 was allowed and predicting no change gives 0.44. That supports a large change's direction, and not its size. The other quantities are unchecked. Measured with Sr alone, in other stacks: the most negative of five caps of unknown dose (Kirsch et al., Applied Physics Letters, 2008), whose shifts were 0.25 to 0.6 V in size (Sivasubramani et al., VLSI Symposium 2007).", "limits": "There is no silicon channel, gate metal or fixed charge, and the layer was put at the interface by hand. The potentials have no explicit long-range electrostatics. PET-MAD's energies favour large dipoles more than r²SCAN's do, so it probably exaggerates differences between layers. The slab's free faces can set its gap. The melt's height is fixed by an assumed volume for each oxide, which the added thickness mostly repeats.", "note": "This is one small glass. Its step scatters from glass to glass by 0.6 to 1.2 V, depending on the layer, so only the mean of many is a prediction. A state's shares are as the DFT code divides it among the atoms, and another division would give other shares.", "zero_of_the_shifts": "The blank only adds HfO₂ to HfO₂, which should shift nothing, yet its vacuum step lies 0.26 ± 0.05 V from that of the stack with no layer, for an unknown cause. So the zero of these shifts is unsure by about that much, and those from the blank were mostly more negative than the measured ones.", "threshold_shift_of_all_cells_V": {"mean": -0.908, "standard_error": 0.078, "cells": 128, "mean_from_the_stack_with_no_layer": -0.643}, "r2SCAN": {"vacuum_step_hafnia_less_silica_eV": 0.002, "slab_gap_eV": 3.855, "highest_filled_state_shares": {"Si": 0.0, "O": 0.94, "Hf": 0.06, "Sr": 0.0, "Ta": 0.0}, "lowest_empty_state_shares": {"Si": 0.01, "O": 0.36, "Hf": 0.14, "Sr": 0.01, "Ta": 0.48}, "threshold_shift_V": -1.607, "largest_force_left_eV_per_angstrom": 0.089, "dopants": {"Sr": {"effective_coordination_number": 5.11, "oxygen_bond_angstrom": 2.535, "share_of_its_oxygens_on_Si": 0.52, "share_of_its_oxygens_on_Hf": 0.6}, "Ta": {"effective_coordination_number": 5.33, "oxygen_bond_angstrom": 1.962, "share_of_its_oxygens_on_Si": 0.08, "share_of_its_oxygens_on_Hf": 0.92}}, "Si_O_Si_bridges": 40, "oxygens_on_one_Si": 16, "O_O_bonds": 0}, "structure_from_the_learned_potentials": {"cell_angstrom": [10.5, 10.5, 29.0], "elements": "Si Si O O Si O O Si O Si Si Si O O O O Si Si O O O O Si O O O O O Si O Si O O O O O Si O Si O Si O O O O O O O O O Si O Si Si Si Si O Si O O O O O Si Si O O O O O O Si O Hf O Hf O O O O O O O O O Hf O Hf Hf O O O O O O Hf Hf O Hf Hf O O O O O O Hf Hf O Hf Hf Hf O O Hf O Hf O O Hf O Hf O O Hf Hf O Hf O O O O O O Hf O O O O Hf O Hf O O Sr O O Sr Sr O Sr O Ta O O Sr Ta O O O O Sr O", "tags": "0110000100011010001011010101101001010110101110000001011100011110110101012221211111212112122112121111211222211121222122222222121122211122112211111111111111111111111", "positions_angstrom": [[4.136, 7.156, 6.222], [6.382, 10.096, 14.066], [7.738, 2.134, 10.956], [8.192, 3.64, 8.54], [0.783, 10.255, 5.874], [3.46, 0.611, 8.906], [5.888, 6.121, 8.44], [4.035, 6.268, 11.538], [10.328, 5.417, 7.818], [1.398, 2.364, 6.367], [1.23, 7.497, 5.793], [5.174, 7.176, 14.215], [3.505, 2.166, 13.92], [1.045, 3.868, 5.943], [2.576, 2.894, 9.879], [9.166, 0.664, 8.739], [3.33, 0.616, 7.298], [4.938, 7.411, 8.837], [4.997, 6.299, 12.835], [4.761, 0.127, 6.759], [0.965, 1.806, 13.054], [8.436, 7.029, 11.76], [5.347, 4.935, 7.418], [2.453, 10.186, 13.697], [4.253, 4.158, 8.327], [5.821, 6.234, 15.387], [7.31, 9.97, 6.975], [1.211, 6.323, 9.828], [9.245, 8.14, 10.85], [4.71, 5.647, 6.102], [8.499, 3.275, 10.129], [0.608, 2.029, 7.748], [0.932, 1.259, 5.238], [1.064, 0.69, 9.963], [3.703, 7.352, 7.78], [4.154, 4.763, 10.947], [5.804, 9.42, 7.043], [5.15, 2.473, 10.212], [8.908, 5.556, 12.249], [8.168, 1.87, 6.593], [10.475, 1.552, 9.141], [9.794, 10.191, 6.47], [8.789, 2.934, 15.595], [7.943, 10.136, 14.475], [2.534, 6.624, 12.02], [0.265, 6.257, 5.349], [1.03, 7.616, 7.422], [5.348, 8.243, 5.975], [2.071, 10.156, 6.892], [5.714, 8.797, 8.547], [7.937, 3.423, 6.966], [10.064, 2.784, 10.086], [8.584, 0.428, 7.217], [2.578, 1.283, 10.124], [4.076, 3.557, 9.812], [1.045, 6.648, 11.422], [6.418, 3.913, 6.79], [10.377, 4.962, 6.256], [2.784, 7.264, 5.365], [4.513, 7.349, 10.392], [3.129, 0.944, 11.587], [8.375, 4.607, 11.043], [0.091, 5.553, 12.222], [0.256, 6.779, 8.587], [2.448, 1.192, 13.097], [6.086, 8.47, 13.84], [2.973, 2.084, 6.669], [9.517, 7.591, 9.291], [0.846, 8.879, 5.022], [8.526, 9.534, 10.968], [8.918, 4.305, 6.012], [8.93, 1.697, 16.663], [3.636, 0.342, 23.913], [10.256, 7.34, 22.45], [6.122, 2.091, 22.15], [5.578, 3.449, 18.535], [6.12, 5.59, 22.157], [4.685, 3.905, 20.291], [4.923, 8.908, 17.874], [2.424, 7.255, 20.044], [2.307, 4.65, 19.081], [0.96, 6.339, 17.392], [0.871, 9.088, 22.158], [7.238, 3.105, 19.806], [0.869, 5.591, 22.163], [7.37, 4.579, 15.593], [5.309, 1.621, 17.664], [2.343, 2.091, 23.542], [3.17, 9.52, 15.352], [8.885, 3.839, 23.918], [8.846, 2.096, 21.954], [5.834, 5.595, 18.797], [9.967, 0.434, 20.36], [3.599, 2.097, 21.958], [5.214, 0.085, 15.19], [10.256, 3.84, 22.447], [0.949, 3.279, 18.783], [1.142, 3.687, 16.856], [1.016, 7.738, 18.741], [6.197, 10.45, 18.347], [6.121, 9.089, 22.154], [2.886, 0.835, 16.365], [2.396, 5.222, 15.06], [3.597, 9.088, 21.961], [3.634, 3.84, 23.916], [8.843, 5.589, 21.962], [2.342, 5.589, 23.546], [3.803, 8.97, 19.83], [2.194, 9.434, 18.783], [8.88, 9.232, 19.796], [2.342, 9.089, 23.545], [1.254, 0.22, 17.442], [8.885, 0.343, 23.908], [8.883, 7.34, 23.92], [7.591, 9.088, 23.542], [9.958, 7.451, 20.112], [10.259, 0.34, 22.441], [6.444, 3.839, 23.968], [3.594, 5.589, 21.96], [7.593, 2.091, 23.538], [3.634, 7.339, 23.915], [5.009, 0.341, 22.444], [6.446, 0.342, 23.968], [1.194, 3.838, 23.974], [3.861, 5.727, 19.825], [7.591, 5.589, 23.545], [7.756, 0.648, 17.083], [5.901, 7.035, 17.446], [1.196, 0.341, 23.968], [1.193, 7.342, 23.978], [6.443, 7.341, 23.97], [10.164, 9.296, 18.25], [4.995, 0.043, 20.079], [7.578, 0.422, 19.795], [5.005, 3.84, 22.442], [8.845, 9.086, 21.96], [7.119, 3.89, 17.382], [4.973, 7.414, 20.349], [0.871, 2.092, 22.154], [5.006, 7.338, 22.444], [3.827, 7.736, 14.854], [4.46, 2.127, 15.769], [5.943, 3.294, 14.938], [9.995, 3.625, 20.245], [5.741, 2.936, 12.517], [0.274, 8.082, 11.526], [10.219, 0.799, 16.218], [8.271, 5.479, 19.434], [0.525, 3.772, 14.431], [1.698, 1.561, 18.859], [6.336, 0.234, 10.397], [8.445, 5.052, 13.715], [8.712, 2.01, 19.977], [7.776, 6.414, 16.851], [6.214, 0.512, 12.746], [9.208, 0.681, 12.617], [2.491, 5.178, 16.84], [9.46, 2.31, 18.163], [1.518, 9.024, 16.284], [3.802, 6.423, 17.67], [7.4, 8.564, 18.526], [8.976, 8.835, 16.178], [4.022, 3.746, 17.023]]}, "structure_after_r2SCAN": {"cell_angstrom": [10.5, 10.5, 29.0], "elements": "Si Si O O Si O O Si O Si Si Si O O O O Si Si O O O O Si O O O O O Si O Si O O O O O Si O Si O Si O O O O O O O O O Si O Si Si Si Si O Si O O O O O Si Si O O O O O O Si O Hf O Hf O O O O O O O O O Hf O Hf Hf O O O O O O Hf Hf O Hf Hf O O O O O O Hf Hf O Hf Hf Hf O O Hf O Hf O O Hf O Hf O O Hf Hf O Hf O O O O O O Hf O O O O Hf O Hf O O Sr O O Sr Sr O Sr O Ta O O Sr Ta O O O O Sr O", "tags": "0110000100011010001011010101101001010110101110000001011100011110110101012221211111212112122112121111211222211121222122222222121122211122112211111111111111111111111", "positions_angstrom": [[4.136, 7.156, 6.222], [6.628, 10.074, 13.909], [7.838, 2.327, 11.029], [8.192, 3.64, 8.54], [0.783, 10.255, 5.874], [3.46, 0.611, 8.906], [5.888, 6.121, 8.44], [4.157, 6.222, 11.508], [10.328, 5.417, 7.818], [1.398, 2.364, 6.367], [1.23, 7.497, 5.793], [5.442, 7.166, 14.056], [3.757, 2.138, 13.799], [1.045, 3.868, 5.943], [2.65, 2.842, 9.974], [9.166, 0.664, 8.739], [3.33, 0.616, 7.298], [4.938, 7.411, 8.837], [5.208, 6.241, 12.721], [4.761, 0.127, 6.759], [1.223, 1.73, 13.009], [8.634, 7.167, 11.812], [5.347, 4.935, 7.418], [2.768, 10.142, 13.844], [4.253, 4.158, 8.327], [6.165, 6.243, 15.185], [7.31, 9.97, 6.975], [1.293, 6.338, 9.768], [9.436, 8.261, 10.876], [4.71, 5.647, 6.102], [8.598, 3.387, 10.11], [0.608, 2.029, 7.748], [0.932, 1.259, 5.238], [1.08, 0.683, 9.974], [3.703, 7.352, 7.78], [4.248, 4.718, 10.919], [5.804, 9.42, 7.043], [5.255, 2.438, 10.118], [9.089, 5.652, 12.144], [8.168, 1.87, 6.593], [10.497, 1.537, 9.145], [9.794, 10.191, 6.47], [9.133, 2.884, 15.266], [8.196, 10.069, 14.274], [2.67, 6.6, 11.994], [0.265, 6.257, 5.349], [1.03, 7.616, 7.422], [5.348, 8.243, 5.975], [2.071, 10.156, 6.892], [5.714, 8.797, 8.547], [7.937, 3.423, 6.966], [10.13, 2.81, 10.049], [8.584, 0.428, 7.217], [2.616, 1.222, 10.165], [4.14, 3.505, 9.796], [1.207, 6.695, 11.356], [6.418, 3.913, 6.79], [10.377, 4.962, 6.256], [2.784, 7.264, 5.365], [4.552, 7.341, 10.382], [3.242, 0.753, 11.557], [8.581, 4.818, 10.851], [0.257, 5.613, 12.157], [0.256, 6.779, 8.587], [2.689, 1.075, 13.108], [6.296, 8.473, 13.603], [2.973, 2.084, 6.669], [9.583, 7.641, 9.32], [0.846, 8.879, 5.022], [8.772, 9.678, 10.997], [8.918, 4.305, 6.012], [9.318, 1.681, 16.369], [4.063, 0.408, 23.606], [10.683, 7.405, 22.143], [6.549, 2.156, 21.843], [6.026, 3.511, 18.301], [6.546, 5.655, 21.85], [5.097, 3.977, 20.007], [5.154, 9.015, 17.507], [2.834, 7.325, 19.643], [2.708, 4.742, 18.785], [1.354, 6.372, 17.078], [1.297, 9.154, 21.85], [7.648, 3.163, 19.573], [1.295, 5.656, 21.856], [7.676, 4.589, 15.384], [5.709, 1.696, 17.44], [2.77, 2.156, 23.235], [3.642, 9.484, 15.467], [9.311, 3.904, 23.611], [9.272, 2.161, 21.647], [6.247, 5.636, 18.511], [10.357, 0.466, 20.048], [4.025, 2.163, 21.651], [5.558, 0.059, 15.11], [10.682, 3.906, 22.14], [1.316, 3.431, 18.49], [1.531, 3.746, 16.555], [1.419, 7.868, 18.366], [6.557, 10.487, 18.037], [6.547, 9.155, 21.847], [3.225, 0.871, 16.297], [2.858, 5.185, 14.762], [4.023, 9.154, 21.654], [4.061, 3.905, 23.609], [9.269, 5.655, 21.654], [2.769, 5.654, 23.239], [4.142, 9.068, 19.565], [2.407, 9.674, 18.852], [9.24, 9.282, 19.51], [2.768, 9.154, 23.238], [1.562, 0.347, 17.37], [9.311, 0.408, 23.601], [9.31, 7.406, 23.613], [8.018, 9.154, 23.235], [10.357, 7.531, 19.779], [10.686, 0.406, 22.134], [6.87, 3.904, 23.66], [4.02, 5.655, 21.653], [8.02, 2.156, 23.231], [4.06, 7.405, 23.608], [5.435, 0.406, 22.136], [6.872, 0.408, 23.661], [1.62, 3.904, 23.667], [4.266, 5.8, 19.526], [8.018, 5.654, 23.238], [8.119, 0.668, 16.787], [6.3, 7.12, 17.228], [1.622, 0.407, 23.661], [1.62, 7.408, 23.67], [6.87, 7.406, 23.663], [10.454, 9.378, 17.942], [5.416, 0.088, 19.775], [7.971, 0.487, 19.453], [5.432, 3.905, 22.135], [9.272, 9.152, 21.652], [7.618, 3.907, 17.181], [5.371, 7.498, 20.025], [1.298, 2.157, 21.847], [5.432, 7.403, 22.137], [4.117, 7.718, 14.736], [4.744, 2.163, 15.651], [6.24, 3.306, 14.787], [10.369, 3.704, 19.936], [5.829, 2.997, 12.443], [0.489, 8.149, 11.472], [10.604, 0.769, 15.928], [8.687, 5.544, 19.19], [0.916, 3.799, 14.214], [2.09, 1.748, 18.656], [6.584, 0.304, 10.356], [8.635, 5.046, 13.549], [9.116, 2.051, 19.682], [8.137, 6.469, 16.583], [6.398, 0.556, 12.654], [9.379, 0.912, 12.672], [2.901, 5.25, 16.554], [9.879, 2.301, 17.856], [2.036, 8.954, 16.495], [4.22, 6.472, 17.37], [7.69, 8.597, 18.227], [9.335, 8.789, 15.892], [4.395, 3.8, 16.825]]}, "run_times": ["melt and quench of 2 cells with the learned potential PET-MAD, 64 runs (163 atoms): 2,571 to 5,003 s each on 4 vCPUs (AMD EPYC, Intel Xeon).", "r²SCAN relaxation, 128 runs (163 atoms): 130 to 856 s each on 16 vCPUs (AMD EPYC, Intel Xeon).", "HSE06 single point, 4 runs (163 atoms): 419 to 709 s each on 16 vCPUs (AMD EPYC, Intel Xeon)."]}